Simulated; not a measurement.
{"formula": "C7H9BO3", "space_group": "P2_1/c", "property": "refractive index and optical absorption", "method": {"name": "r²SCAN+rVV10 by independent particles, moved to HSE06's gap, without excitons, local fields, phonons or spin–orbit coupling", "program": "dft", "known_error": "In our tests on three crystals of molecules or rare-gas atoms the refractive index was 6 to 9% too high, partly because their relaxed cells are denser than the measured ones."}, "notes": ["Local fields, which are strong in a molecule or a molecular ion, would lower the index most along its bonds, and can halve the birefringence, though they hardly changed a carbonate's.", "The onsets rest on HSE06's gap, which is too narrow in such crystals, and leave out excitons, which lower a real edge and so take back much of that error, or reverse it. In our two tests, that gap lay 0.3 and 0.4 eV above the measured edge of absorption.", "The remaining notes are on the crystal's structure and ground state.", "In a crystal of molecules, the gap in r²SCAN+rVV10 was typically 35 to 45% narrower than by G₀W₀ in our tests."], "caution": "The crystal's structure or ground state is in some doubt; see the notes after the results.", "structure": {"cell": {"a": 10.546, "b": 4.973, "c": 14.004, "beta": 113.33}, "sites": [["C", "4e", 0.0346, 0.2493, 0.102], ["C", "4e", 0.157, 0.2154, 0.3179], ["C", "4e", 0.1843, 0.0267, 0.2546], ["C", "4e", 0.2225, 0.1912, 0.4253], ["C", "4e", 0.275, 0.6856, 0.7999], ["C", "4e", 0.3132, 0.5199, 0.9727], ["C", "4e", 0.3372, 0.7076, 0.9068], ["H", "4e", -0.0015, 0.2208, 0.0184], ["H", "4e", 0.0535, 0.7461, 0.3756], ["H", "4e", 0.0874, 0.0569, 0.6238], ["H", "4e", 0.0871, 0.119, 0.7842], ["H", "4e", 0.2009, 0.1575, 0.9729], ["H", "4e", 0.2948, 0.6677, 0.2503], ["H", "4e", 0.3788, 0.1665, 0.1301], ["H", "4e", 0.4067, 0.6251, 0.4402], ["H", "4e", 0.4949, 0.6983, 0.7074], ["B", "4e", 0.3858, 0.5531, 0.0926], ["O", "4e", 0.1269, 0.0326, 0.149], ["O", "4e", 0.397, 0.1544, 0.6608], ["O", "4e", 0.4374, 0.7004, 0.6325]], "relaxed_in": "r²SCAN+rVV10", "starting_structure": "a measured one from the Crystallography Open Database"}, "values": {"refractive_index_at_long_wavelengths": 1.75, "electronic_permittivity": 3.08, "refractive_index_at_589_nm": 1.8, "refractive_index_at_589_nm_by_polarisation": {"at 4° from a": 1.63, "along b": 1.77, "nearly perpendicular to the ab plane": 1.98}, "birefringence_at_long_wavelengths": 0.306, "birefringence_at_589_nm": 0.35, "abbe_number": 23, "onset_of_direct_absorption_at_1_per_μm_eV": 4.62, "onset_above_band_gap_eV": 0.0, "onset_of_direct_absorption_at_10_per_μm_eV": 4.65, "direct_absorption_at_589_nm_per_μm": 0, "efficiency_of_an_ideal_solar_cell_0.5_μm_thick_by_direct_absorption_percent": 0.0}, "ground_state": {"method": "r²SCAN+rVV10", "program": "dft", "energy_above_hull_meV_per_atom": 189, "magnetic_order": "none"}, "notes_on_the_results": {"notes": ["Every transition is moved up by 0.79 eV, which makes the least direct gap 4.62 eV, as in HSE06. That is also its band gap.", "The transition across r²SCAN+rVV10's least direct gap, at Γ, is allowed: its Kane energy 2|p|²/m is 1.32 eV, as a mean over polarisations. That is summed over the 2 transitions within about 0.03 eV of the lowest. Another strong transition lies only 0.11 eV higher, and isn't counted.", "Some polarisation reaches 1 per μm at 4.62 eV, and at 4.82 eV all of them do, a spread of 0.19 eV. The first polarisation lies along b and the last at 28° from c, 90° apart.", "Up to 12 eV, the mean ε₂, smoothed by 0.1 eV, has peaks of 6.4 at 5.1 eV, 4.0 at 5.6 eV, 3.3 at 6.2 eV and 0.86 at 8.3 eV.", "The remaining notes are on the crystal's structure and ground state.", "Its volume ends 9% smaller and its cell's a ends 6% shorter than in the measured structure from which it began. The calculation leaves out thermal and zero-point expansion."]}, "run_times": {"this_property": ["HSE06 single point with band energies (80 atoms, 12 k-points, bands at 8 k-points): 44 s on 32 vCPUs (Intel Xeon).", "r²SCAN+rVV10 single point with independent-particle optics (80 atoms, 30 k-points, 292 bands, k·p interpolation between the k-points): 43 s on 16 vCPUs (AMD EPYC).", "r²SCAN+rVV10 single point with independent-particle optics (80 atoms, 30 k-points, 1 k-point for the optics, 115 empty bands): 23 s on 16 vCPUs (AMD EPYC).", "Together these used 41 vCPU-minutes."]}}